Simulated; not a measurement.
{"formula": "KO2", "space_group": "C2/c", "property": "magnetic ground state among collinear orders", "method": {"name": "r²SCAN", "program": "dft", "known_error": "On insulators without a U in our tests, it told rightly whether a magnet has a net moment or is an antiferromagnet in 124 of 135, missed measured ordered moments by 0.4 μB on average, and gave an order to 9 of 22 that really have none. Its competing phases and elements may have used any of our builds. Put on one zero, their energies agreed within 0.13 meV per atom in nine of ten, but about one magnetic run in fifty ended in another state."}, "notes": ["The moments are spins alone, and a site's is that within a sphere whose radius is about 0.4 of its atom's shortest bond.", "Where the moments lie on non-metals, the gap in r²SCAN can be far narrower than a hybrid functional's."], "caution": "Some of these results are doubtful; see the notes after them.", "values": {"magnetic_order": "antiferromagnetic", "kind_of_order_is_decided_in_this_method": false, "net_moment_μB_per_formula_unit": 0.0, "site_moments_μB": {"O": [0.32, -0.32]}, "list_of_orders": [{"order": "the ground state's order (spins opposed in none of the O–O pairs at 3.08 Å, all at 3.68 Å and none at 3.74 Å)", "energy_meV_per_magnetic_atom": -0.4}, {"order": "spins opposed in none of the O–O pairs at 3.08 Å, none at 3.68 Å and all at 3.74 Å", "energy_meV_per_magnetic_atom": -0.4}, {"order": "spins opposed in none of the O–O pairs at 3.08 Å, all at 3.68 Å and all at 3.74 Å", "energy_meV_per_magnetic_atom": -0.1}, {"order": "parallel spins", "energy_meV_per_magnetic_atom": 0}]}, "structure": {"cell": {"a": 9.471, "b": 4.127, "c": 7.445, "beta": 127.82}, "sites": [["K", "4c", 0.25, 0.25, 0], ["O", "8f", 0.0472, 0.1367, 0.5442]], "relaxed_in": "r²SCAN", "starting_structure": "a calculated one from the Materials Project"}, "ground_state": {"method": "r²SCAN", "program": "dft", "energy_above_hull_meV_per_atom": 56}, "notes_on_the_results": {"notes": ["By their coarse meshes of k-points, the list's energies can be several meV off.", "The crystal lies 56 meV per atom above another structure of this formula, one built by analogy with a form of NaO₂, in space group Immm.", "Another structure of this formula, a measured one (COD 2310803) in space group I4/mmm, lies 43 meV per atom below the crystal.", "The magnetic order is undecided, since the lowest states are too close to rank with confidence. One of them has a net moment of 1.0 μB per formula unit, and the values are for another. Spins are parallel out to 3.08 Å, and opposed in all of the O–O pairs at 3.68 Å and in none at 3.74 Å. The spins form alternating (1 0 −1) layers, 3.6 Å apart.", "This is the lowest state found from eight collinear starts. The list's distances and energies, per O, are from rougher runs with fewer k-points, on the structure relaxed from parallel spins. With the full k-points, and relaxed only where that promised a gain, this state lies 0.4 meV per O below parallel spins. Relaxing this order promised next to no gain, so its structure is the one to which the parallel start relaxed. The gap depends on the order: in r²SCAN and on the same k-points, another state, with a net moment of 1.0 μB per formula unit, has a gap that is 0.27 eV narrower. The list leaves out further states, from +1.6 up."]}}